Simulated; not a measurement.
{"formula": "CaYAu4", "space_group": "Amm2", "property": "Mössbauer parameters", "of": {"nucleus": "197Au"}, "method": {"name": "r²SCAN", "program": "dft", "known_error": "Those of linear gold(I) were 11 to 38% too small, and those of square-planar gold(III) up to 1.9 mm/s off, most of all where the measured one is near zero."}, "notes": ["Spin–orbit coupling is left out, which can move the gradients at and beside Au. In our tests it moved some heavy elements' by next to nothing, and Bi's in Bi₂Se₃ by over half.", "The line was fitted to shifts from −1.47 to +2.45 mm/s, so one outside that range may be further off."], "caution": "Some of these results are doubtful; see the notes after them.", "values": {"sites": {"Au1": {"isomer_shift_mm_per_s": null, "quadrupole_splitting_mm_per_s": -0.61, "Vzz_1e21_V_per_m2": -5.74, "asymmetry": 0.18, "Vzz_axis": "along b"}, "Au2": {"isomer_shift_mm_per_s": null, "quadrupole_splitting_mm_per_s": 0.6, "Vzz_1e21_V_per_m2": 5.23, "asymmetry": 0.71, "Vzz_axis": "along b"}, "Au3": {"isomer_shift_mm_per_s": null, "quadrupole_splitting_mm_per_s": 0.8, "Vzz_1e21_V_per_m2": 6.89, "asymmetry": 0.8, "Vzz_axis": "along b"}, "Au4": {"isomer_shift_mm_per_s": null, "quadrupole_splitting_mm_per_s": -0.58, "Vzz_1e21_V_per_m2": -5.16, "asymmetry": 0.57, "Vzz_axis": "along b"}}}, "structure": {"cell": {"a": 4.821, "b": 3.803, "c": 14.036}, "sites": [["Ca", "2a", 0, 0, 0], ["Y", "2b", 0.5, 0, 0.2103], ["Au", "2a", 0, 0, 0.3305], ["Au", "2a", 0, 0, 0.6695], ["Au", "2b", 0.5, 0, 0.5419], ["Au", "2b", 0.5, 0, 0.8759]], "relaxed_in": "r²SCAN", "starting_structure": "a calculated one from the Alexandria database"}, "ground_state": {"method": "r²SCAN", "program": "dft", "energy_above_hull_meV_per_atom": 109, "magnetic_order": "none"}, "notes_on_the_results": {"notes": ["The parameters are for atoms at rest. Velocities are for the γ ray of 77.3 keV. The splitting has the sign of eQVzz, for the ground level's tabulated quadrupole moment Q of +547 mb (Stone, IAEA, INDC(NDS)-0833, 2021). A site's number counts its element's sites in the structure's order.", "At Au1 the isomer shift comes out as +5.11 mm/s.", "At Au2 the isomer shift comes out as +5.13 mm/s.", "At Au2, a coarser mesh of k-points changes the quadrupole splitting by 0.04 mm/s.", "At Au3 the isomer shift comes out as +5.13 mm/s.", "At Au4 the isomer shift comes out as +5.11 mm/s.", "By Löwdin's projections in the DFT code, Au1's d orbitals hold 9.70 electrons, and dxy + dx²−y² − (dxz + dyz)/2 − dz² is −0.04, with z along the axis of Vzz; Au2's d orbitals hold 9.69 electrons, and dxy + dx²−y² − (dxz + dyz)/2 − dz² is 0.00, with z along the axis of Vzz; Au3's d orbitals hold 9.69 electrons, and dxy + dx²−y² − (dxz + dyz)/2 − dz² is +0.01, with z along the axis of Vzz. These counts move charge from anions to cations, so they compare only between sites with like neighbours, and to about 0.03 electron. A positive imbalance makes Vzz more positive, but uneven p orbitals, which aren't counted, often outweigh it.", "The isomer shift is against a source in Pt, from the density at the nucleus by a straight line that is fitted to the measured shifts of 12 sites. It misses those by nearly a fifth of their range, so the shift isn't given as a value."]}, "run_times": {"this_property": ["r²SCAN single point with electric field gradients (6 atoms, 3,240 k-points): 3.5 min on 4 vCPUs (Intel Xeon).", "r²SCAN single point with electric field gradients on a coarser k-mesh as a check (6 atoms, 1,512 k-points): 1.8 min on 4 vCPUs (Intel Xeon).", "r²SCAN single point (6 atoms, 756 k-points): 23 s on 4 vCPUs (AMD EPYC).", "Together these used 23 vCPU-minutes."]}}